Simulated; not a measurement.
{"formula": "Sc2Zr4Ti", "space_group": "R3m", "property": "relaxed structure and formation energy", "method": {"name": "r²SCAN", "program": "dft", "known_error": "On alloys and other crystals with few anions or none in our tests, it missed measured formation enthalpies by 0.05 eV per atom and volumes by 1.5% on average. Its competing phases and elements may have used any of our builds. Put on one zero, their energies agreed within 0.13 meV per atom in nine of ten, but about one magnetic run in fifty ended in another state."}, "notes": ["A learned potential took the relaxation's first steps, and DFT finished it. No distortion of lower symmetry was looked for, except any that an order of spins or orbitals brings, so the crystal may be unstable against one.", "The hull is built from a list of measured and predicted phases of these elements, in the same method. Most of those were relaxed by a learned potential and then loosely by DFT, which in a few left the potential's cell as it was.", "In our tests the cohesive energies of 22 transition metals missed by 0.4 eV per atom on average, and a compound carries its elements' errors in proportion.", "The states at the Fermi level are averaged over about 0.1 eV.", "A label such as Sc1 counts that element's sites, in the structure's order.", "Our list of phases has no other structure of this formula, so none was compared."], "caution": "Some of these results are doubtful; see the notes after them.", "values": {"formation_energy_eV_per_atom": 0.062, "energy_above_hull_meV_per_atom": 75, "cohesive_energy_eV_per_atom": 5.01, "band_gap_eV": 0.0, "states_at_fermi_level_per_eV_per_atom": 1.03, "unenhanced_sommerfeld_coefficient_mJ_per_K2_per_mol_of_atoms": 2.42, "density_g_per_cm3": 5.2, "volume_Å3_per_atom": 22.93, "magnetic_order": "ferromagnetic", "kind_of_order_is_decided_in_this_method": false, "net_moment_μB_per_formula_unit": 0.45, "dimensions_of_bonding": 3, "is_polar": true, "nearest_neighbours_Å": {"Zr–Ti": 2.99, "Sc–Zr": 3.19, "Zr–Zr": 3.19, "Sc–Sc": 3.22}, "neighbours": {"Sc1": "6 Sc at 3.22 Å and 6 Zr (3 at 3.22 and 3 at 3.29 Å) [cuboctahedron]", "Sc2": "6 Zr (3 at 3.19 and 3 at 3.21 Å) and 6 Sc at 3.22 Å [anticuboctahedron]", "Zr1": "3 Ti at 3.01 Å and 9 Zr (3 at 3.19 and 6 at 3.22 Å) [anticuboctahedron]", "Zr2": "3 Ti at 2.99 Å, 6 Zr at 3.22 Å and 3 Sc at 3.29 Å [anticuboctahedron]", "Zr3": "6 Sc (3 at 3.19 and 3 at 3.22 Å) and 6 Zr at 3.22 Å [anticuboctahedron]", "Zr4": "9 Zr (3 at 3.19 and 6 at 3.22 Å) and 3 Sc at 3.21 Å [anticuboctahedron]", "Ti": "6 Zr (3 at 2.99 and 3 at 3.01 Å) and 6 Ti at 3.22 Å [anticuboctahedron]"}, "lowest_mixture_of_other_formulas": [{"formula": "ScZr8", "space_group": "P6/mmm", "share_of_atoms": 0.643, "formation_energy_eV_per_atom": -0.02, "structure_is_by_analogy": true}, {"formula": "Sc", "share_of_atoms": 0.214}, {"formula": "Ti", "share_of_atoms": 0.143}], "energy_above_that_mixture_meV_per_atom": 75}, "structure": {"cell": {"a": 3.22, "c": 53.632}, "sites": [["Sc", "3a", 0, 0, 0], ["Sc", "3a", 0, 0, 0.0974], ["Zr", "3a", 0, 0, 0.1947], ["Zr", "3a", 0, 0, 0.2826], ["Zr", "3a", 0, 0, 0.7158], ["Zr", "3a", 0, 0, 0.813], ["Ti", "3a", 0, 0, 0.9056]], "relaxed_in": "r²SCAN", "before_relaxation": {"source": "a calculated one from the Alexandria database", "space_group": "R3m", "cell": {"a": 3.204, "c": 53.71}, "sites": [["Sc", "3a", 0, 0, 0], ["Sc", "3a", 0, 0, 0.0973], ["Zr", "3a", 0, 0, 0.1947], ["Zr", "3a", 0, 0, 0.2829], ["Zr", "3a", 0, 0, 0.7155], ["Zr", "3a", 0, 0, 0.8125], ["Ti", "3a", 0, 0, 0.9057]]}}, "notes_on_the_results": {"notes": ["The formation energy is relative to hcp Sc (ferromagnetic in r²SCAN, unlike the real metal; the moments lower that metal by about 40 meV per Sc atom), ω-Zr (lower in r²SCAN than its usual form) and ω-Ti (lower in r²SCAN than its usual form).", "The magnetic order is undecided, since the lowest states are too close to rank with confidence. DFT often gives a metal weak moments that the real one lacks, so this one's may not be real."]}, "run_times": {"relaxation_and_ground_state": ["The learned potential PET-MAD, first guess at the structure, which DFT may not use (7 atoms): 12 s on 4 vCPUs (AMD EPYC).", "r²SCAN single point, 7 runs (7 atoms): from 12 s (361 k-points, light settings) to 70 s (625 k-points, spin-polarised) on 4 vCPUs (AMD EPYC), summing to 4.3 min.", "r²SCAN single point, 5 runs (spin-polarised): from 20 s (14 atoms, 196 k-points, light settings) to 34 s (14 atoms, 361 k-points) on 16 vCPUs (AMD EPYC), summing to 2.3 min.", "r²SCAN relaxation (7 atoms, 289 k-points, spin-polarised, 5 steps): 24 s on 16 vCPUs (AMD EPYC).", "r²SCAN single point with band energies (7 atoms, 722 k-points, bands at 148 k-points, spin-polarised): 39 s on 16 vCPUs (AMD EPYC).", "Together these used 72 vCPU-minutes."]}}